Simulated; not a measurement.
{"formula": "Nd2Te3", "space_group": "Pnma", "property": "relaxed structure and ground state", "method": {"name": "r²SCANh", "program": "our DFT code", "in_general": "The crystal is relaxed with density functional theory in our DFT code, a plane-wave PAW code, using r²SCANh, a hybrid of r²SCAN with a tenth of exact exchange, with spin. DFT starts from a learned potential's guess (PET-MAD or PET-OMat) where that lies near the starting structure, and from the starting structure too where the guess goes far. A few collinear magnetic orders are tried wherever a moment survives, and the relaxation keeps the starting symmetry unless such an order lowers it. All this is at 0 K, for perfectly ordered crystals, without zero-point energy, spin–orbit coupling, a Hubbard U or long-range dispersion forces. Here r²SCAN relaxes each crystal first and searches its magnetic orders. r²SCANh then relaxes it again on a coarser k-mesh, and its energy is corrected to the usual mesh by the change that r²SCAN shows between the two. That leaves an error of about 2 meV per atom in an insulator, and up to 20 in a metal. Where both functionals give a crystal no moments and a gap of over 0.15 eV, and r²SCAN shows that the coarser mesh displaces its structure, that is corrected in the same way.", "caveats": ["Holding 4f in the core can leave false steps in formation energy against La and Lu, which keep it in the valence. We haven't measured them in r²SCANh. A frozen 4f shell overstates the lanthanides' contraction. In our r²SCAN tests against measured cells, insulators' volumes were typically 2% too large with Pr or Nd and 1 to 2% too small with Dy to Tm, against 0.5% too large with Y, La or Lu.", "Spin–orbit coupling, which is left out, may narrow this gap. In our tests on 257 tellurides, pooled over methods from PBE and r²SCAN to hybrids and G₀W₀, it took 0.2 eV off the gap in the median, and up to 0.6.", "Our PAW files hold the 4f electrons of Nd in the core, as those of a trivalent ion, so its 4f moments and levels are left out unless a method treats that shell by name."]}, "notes": ["Nd is calculated as trivalent, with its 4f electrons held in the core, so their moment and levels are left out. Its PAW file is pslibrary's, regenerated by Quantum ESPRESSO 7.5's atomic code with an added f projector that was set by agreement with VASP.", "Holding 4f in the core can leave false steps in formation energy against La and Lu, which keep it in the valence. We haven't measured them in r²SCANh. A frozen 4f shell overstates the lanthanides' contraction. In our r²SCAN tests against measured cells, insulators' volumes were typically 2% too large with Pr or Nd and 1 to 2% too small with Dy to Tm, against 0.5% too large with Y, La or Lu."], "values": {"volume_Å3_per_atom": 32.99, "density_g_per_cm3": 6.76, "formation_energy_eV_per_atom": -1.817, "band_gap_eV": 0.6, "least_direct_gap_eV": 0.6, "magnetic_order_without_4f_moments": "none"}, "structure": {"cell": {"a": 12.33, "b": 4.431, "c": 12.077}, "sites": [["Nd", "4c", 0.016, 0.25, 0.1876], ["Nd", "4c", 0.1956, 0.25, 0.4992], ["Te", "4c", 0.119, 0.25, 0.9439], ["Te", "4c", 0.2749, 0.25, 0.197], ["Te", "4c", 0.4571, 0.25, 0.8758]], "relaxed_in": "r²SCANh", "starting_structure": "a measured one from the Crystallography Open Database", "before_relaxation": {"space_group": "Pnma", "cell": {"a": 12.186, "b": 4.387, "c": 11.869}, "sites": [["Nd", "4c", 0.0153, 0.25, 0.1876], ["Nd", "4c", 0.196, 0.25, 0.4993], ["Te", "4c", 0.1196, 0.25, 0.9431], ["Te", "4c", 0.274, 0.25, 0.2], ["Te", "4c", 0.4562, 0.25, 0.8764]]}}, "measured": ["Measured at 153 K: a = 12.186 Å, b = 4.387 Å and c = 11.869 Å (Ijjaali and Ibers, Acta Crystallographica C, 2002; COD 2012921). The relaxed volume is 4.0% larger. In the measured cell, the relaxed fractional coordinates put every atom within 0.04 Å of its measured place."], "notes_on_the_results": {"notes": ["Relaxed Nd₂Te₃: space group Pnma, 20 atoms in the primitive cell, 32.99 Å³ per atom, 6.76 g/cm³", "Neighbours: Nd1 has 7 Te (4 at 3.19, 2 at 3.20 and 1 at 3.28 Å). Nd2 has 8 Te (7 at 3.25 to 3.31 and 1 at 3.78 Å). Te1 has 5 Nd (2 at 3.19, 1 at 3.20 and 2 at 3.25 Å). Te2 has 5 Nd (1 at 3.20, 3 at 3.28 and 1 at 3.78 Å). Te3 has 5 Nd (2 at 3.19, 2 at 3.27 and 1 at 3.31 Å).", "Formation energy: −1.817 eV per atom, from double hcp Nd (space group P6_3/mmc) and trigonal Te (space group P3_121).", "Magnetism: no moments. Nd's 4f moment is left out, since its 4f electrons are held in the core.", "r²SCAN had relaxed the crystal to 33.07 Å³ per atom.", "Band gap (r²SCANh): 0.60 eV, direct, at Γ. Spin–orbit coupling, which is left out, may narrow this gap. In our tests on 257 tellurides, pooled over methods from PBE and r²SCAN to hybrids and G₀W₀, it took 0.2 eV off the gap in the median, and up to 0.6. On this structure r²SCAN's gap is 0.21 eV, and direct."]}, "run_times": {"this_calculation": ["The learned potential PET-OMat, first guess at the structure, which DFT may not use (20 atoms): 19 s on 4 vCPUs (Intel Xeon).", "Our DFT code, r²SCAN single point, 4 runs (20 atoms): from 8 s (20 k-points, light settings) to 22 s (20 k-points, spin-polarised) on 4 vCPUs (AMD EPYC), summing to 56 s.", "Our DFT code, r²SCAN single point, 3 runs (20 atoms): from 9 s (81 k-points) to 21 s (96 k-points) on 16 vCPUs, summing to 41 s.", "Our DFT code, r²SCAN relaxation (20 atoms, 32 k-points, 5 steps): 23 s on 16 vCPUs (AMD EPYC).", "Our DFT code, r²SCANh relaxation (20 atoms, 12 k-points, 4 steps): 15 min on 32 vCPUs (AMD EPYC).", "Our DFT code, r²SCAN single point with band energies (20 atoms, 40 k-points, bands at 48 k-points): 34 s on 16 vCPUs (Intel Xeon).", "Our DFT code, r²SCAN single point with band energies (20 atoms, 40 k-points, bands at 4 k-points): 23 s on 4 vCPUs (AMD EPYC).", "Our DFT code, r²SCANh single point (20 atoms, 20 k-points): 2.5 min on 32 vCPUs (Intel Xeon).", "Our DFT code, r²SCANh single point with band energies (20 atoms, 20 k-points, bands at 5 k-points): 6.8 min on 32 vCPUs (Intel Xeon).", "Together these used 13 vCPU-hours."]}}